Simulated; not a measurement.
{"formula": "Y6C2OS3", "space_group": "C2/m", "property": "orbital make-up of the electronic states", "method": {"name": "r²SCAN, with Löwdin's projections of the states", "program": "our DFT code", "known_error": "In our tests on 61 crystals, our DFT code and VASP agreed within 0.05 eV on a centre and 1 point on a share nine times in ten, but another choice of orbitals often changes a share by 10 to 60% of itself, and typically moves a centre by 0.1 eV, or by 0.3 for an early metal's d and 0.7 for a metal's p."}, "notes": ["Our DFT code projects the states on free atoms' orbitals, made orthogonal by Löwdin's method, and our own script averages over energy, so counts and shares are approximate.", "A shell's centre is the mean energy of the middle 80% of its filled states, over all its element's atoms, and its marks are the means around their 10% and 90% points. Its count includes its share of the bonds, so a formally empty shell has one too.", "What a shell has below the lowest energy that is counted, as in the 2s bands of N, O and F, is left out, so its count can be short.", "Energies are from the Fermi level, and states are counted down to −12 eV. A shell may have gaps between its marks, so its centre is a mean and needn't be a level. Weight in a distant band can pull a mark far out, and the centre too.", "Densities of states are of both spins, and are converged to about 5%, except beside narrow peaks and in dips. Those at the Fermi level are averaged over about 0.1 eV, so beside a steep edge they take in its tail.", "The rest of the states lies in shells that aren't named, such as most elements' outer s, or in no orbital, as between the atoms. Most metals' empty p shells aren't projected on, so their neighbours' counts and shares take in part of that weight.", "The d shell of Y is wide enough to take in part of the neighbours' states, so its weight in the filled states and at the Fermi level can be too high."], "values": {"filled_shells": {"Y 4d": {"electrons_per_atom": 1.8, "centre_eV": -3.54, "lower_mark_eV": -7.5, "upper_mark_eV": -0.7}, "C 2p": {"electrons_per_atom": 3.4, "centre_eV": -2.36, "lower_mark_eV": -3.1, "upper_mark_eV": -2.0}, "O 2p": {"electrons_per_atom": 5.0, "centre_eV": -5.63, "lower_mark_eV": -6.2, "upper_mark_eV": -4.9}, "S 3p": {"electrons_per_atom": 4.7, "centre_eV": -4.98, "lower_mark_eV": -6.1, "upper_mark_eV": -3.6}}, "states_at_the_fermi_level_per_eV_per_atom": 0.26, "mean_states_per_eV_per_atom_in_ranges_from_the_fermi_level": {"−1.5 to 0 eV": 0.11, "−0.3 to 0 eV": 0.22, "0 to 0.3 eV": 0.3, "0 to 1.5 eV": 0.32}, "shares_at_the_fermi_level_percent": {"Y 4d": 84, "S 3p": 5, "C 2p": 5, "O 2p": 1, "the rest": 4}, "states_at_the_fermi_level_per_eV_per_atom_of_its_element": {"Y 4d": 0.44, "C 2p": 0.079, "O 2p": 0.037, "S 3p": 0.057}}, "structure": {"cell": {"a": 6.377, "b": 11.035, "c": 6.62, "beta": 108.71}, "sites": [["Y", "4i", 0.268, 0, 0.7859], ["Y", "8j", 0.2409, 0.1693, 0.2141], ["C", "4g", 0, 0.3332, 0], ["O", "2a", 0, 0, 0], ["S", "2d", 0, 0.5, 0.5], ["S", "4h", 0, 0.1658, 0.5]], "relaxed_in": "r²SCAN", "starting_structure": "a calculated one from the Alexandria database"}, "ground_state": {"method": "r²SCAN", "program": "our DFT code", "energy_above_hull_meV_per_atom": 20, "magnetic_order": "none"}, "repeats": [{"of": "the analysis of the shells", "report": ["Our own script projected VASP's r²SCAN states of our DFT code's structure on free atoms' orbitals, made orthogonal by Löwdin's method, so counts and shares are approximate.", "Filled states per atom, of the shells that this analysis covers, with their centre, and in brackets their mean energies around the 10% and the 90% mark: Y 4d, 1.8 electrons at −3.53 eV (−7.46 to −0.68); C 2p, 3.3 electrons at −2.36 eV (−3.00 to −1.98); O 2p, 4.9 electrons at −5.63 eV (−6.22 to −4.90); S 3p, 4.6 electrons at −4.98 eV (−6.09 to −3.63).", "Energies are from the Fermi level, and states are counted down to −12 eV. A shell may have gaps between its marks, and a little weight in a distant band can pull either one far out. The d shell of Y is wide enough to take in part of its neighbours' states, so its count can be too high."]}, {"of": "the analysis of the Fermi level", "report": ["Our own script projected VASP's r²SCAN states of our DFT code's structure on free atoms' orbitals, made orthogonal by Löwdin's method, so counts and shares are approximate.", "States at the Fermi level, per eV and per atom of each element: Y 4d 0.441, C 2p 0.078, O 2p 0.038 and S 3p 0.057. So the states there are 84% Y 4d, 5% C 2p, 1% O 2p, 5% S 3p and 4% in other orbitals. The d shell of Y is wide enough to take in part of its neighbours' states, so its share can be too high.", "All the states, of both spins, per eV and atom: 0.262 at the Fermi level. Below it they average 0.216 over 0.3 eV and 0.111 over 1.5 eV, and above it 0.303 and 0.321.", "Within 1.5 eV of the Fermi level, and averaged over about 0.1 eV, that density is highest (0.54) at the upper end of that range. Unaveraged, it is under 0.002, as in a gap or a very light band, from about −1.75 to −1.40 eV."]}], "notes_on_the_results": {"notes": ["Within 1.5 eV of the Fermi level the density of states, per eV and atom and averaged over about 0.1 eV, is highest (0.53) at the upper end of that range. Unaveraged, it is under 0.002, as in a gap or a very light band, from about −1.74 to −1.39 eV."]}, "run_times": {"this_property": ["Our DFT code, r²SCAN single point with density of states (12 atoms, 294 k-points, 1,859-point k-mesh for the density of states): 49 s on 16 vCPUs (AMD EPYC)."]}}